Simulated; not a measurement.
{"formula": "C10H8I2N2Zn", "space_group": "C2/c", "property": "Bader charges", "method": {"name": "r²SCAN+rVV10, with Bader's analysis of the density", "program": "our DFT code", "known_error": "In our tests on over 100 crystals, our DFT code's and VASP's mean charges of an element differed by 0.01 e in the median, and by about 0.3 e at most, in perchlorates, where our DFT code's match a calculation with all the electrons."}, "notes": ["Sites are numbered by element in the order of the structure's list, and are given only where an element's atoms differ by 0.05 e or more.", "A Bader charge is not an oxidation state: in a salt it's usually smaller, and in an alloy it also counts how the atoms share the space.", "Our own script averages the atoms' charges, and gives any maximum of the density on a bond between two like atoms of a non-metal or metalloid to those atoms.", "The values leave out spin–orbit coupling.", "The remaining notes are on the crystal's structure and ground state.", "In a crystal of molecules, the gap in r²SCAN+rVV10 was typically 35 to 45% narrower than by G₀W₀ in our tests.", "With spin–orbit coupling a gap in r²SCAN+rVV10 is usually too narrow, so it needn't be nearer the real one than the gap without."], "structure": {"cell": {"a": 15.704, "b": 8.179, "c": 12.808, "beta": 129.44}, "sites": [["N", "8f", 0.0567, 0.1548, 0.206], ["H", "8f", 0.0445, 0.2546, 0.7156], ["H", "8f", 0.1297, 0.2904, 0.1464], ["H", "8f", 0.1488, 0.2317, 0.6313], ["H", "8f", 0.1952, 0.0466, 0.0982], ["Zn", "4e", 0, 0.3433, 0.25], ["C", "8f", 0.0319, 0.0062, 0.2257], ["C", "8f", 0.0649, 0.1356, 0.7003], ["C", "8f", 0.1138, 0.1674, 0.1618], ["C", "8f", 0.1239, 0.1223, 0.6538], ["C", "8f", 0.1493, 0.0314, 0.1345], ["I", "8f", 0.1512, 0.5003, 0.4618]], "relaxed_in": "r²SCAN+rVV10", "starting_structure": "a measured one from the Crystallography Open Database"}, "values": {"mean_charges_e": {"N": -1.36, "H": 0.1, "Zn": 0.98, "C": 0.2, "I": -0.54}, "charges_of_unlike_sites_e": {"C1": 0.52, "C2": 0.0, "C3": 0.54, "C4": -0.03, "C5": -0.02}, "mean_basin_volumes_Å3": {"N": 13.7, "H": 6.6, "Zn": 14.3, "C": 10.7, "I": 55.3}}, "ground_state": {"method": "r²SCAN+rVV10", "program": "our DFT code", "energy_above_hull_meV_per_atom": 187, "magnetic_order": "none"}, "run_times": {"this_property": ["Our DFT code, r²SCAN+rVV10 single point with Bader charges (46 atoms, 60 k-points): 23 s on 16 vCPUs (AMD EPYC)."]}}